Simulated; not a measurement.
{"material": "amorphous Y₀.₇Zr₀.₃O₁.₆₅ on Si", "family": "amorphous insulators on silicon, germanium and other cubic channels", "design": {"channel": "Si", "host": "Y", "guest": "Zr", "share": 0.3, "nitrogen": 0}, "what": "one periodic stack of amorphous Y₀.₇Zr₀.₃O₁.₆₅ and Si(001), with two interfaces", "formula": "Y28Zr12O82Si88", "method": "A stack is periodic, with two abrupt interfaces on Si(001), and has no native oxide, interlayer, hydrogen or fixed charge. The insulator has just enough extra anions to take the electrons of the faces' cut bonds. The insulator was melted and quenched between the faces by the learned potential PET-MAD, with every mass set to 25 u, under restraints that keep the channel whole, its back bonds free of anions, the anions apart and the film unpolarised. Then r²SCAN relaxed it for up to about eight steps at one k-point, with the channel's inner planes held, and lined up the two sides by the potentials at their atoms. The insulator's edges are medians over 6 cells of the glass alone, which PET-MAD quenched and r²SCAN relaxed. They are from PBE0 with 1/ε∞ of exact exchange, in one snapshot of PET-MAD's zero-point and 300 K vibrations. The channel's edges are HSE06's at r²SCAN's lattice, with the valence edge raised as spin–orbit coupling raises r²SCAN's. The code is our DFT code, but for the channel's lattice and spin–orbit shift and the glass's ε∞, which are VASP's.", "check_against_measurements": {"summary": "This method failed its check, against internal photoemission from one group on 12 channels and photoemission from seven groups on silicon. Between channels, a change in the insulator's conduction edge over the channel's valence edge was 0.68 eV off (root mean square), where 0.5 was allowed and predicting no change gives 0.70. A change of insulator was 0.69 eV off for electrons, against 0.64, and 0.87 for holes, against 0.92. Without silica, both were about twice as far off as predicting no change. Against internal photoemission, the conduction edges of insulators other than silica lay 0.5 eV too low on silicon, on average, and 0.5 eV too high on germanium. Barriers for holes were 0.7 eV too high on average, and Al₂O₃'s and HfO₂'s on silicon 0.9 to 2.3 eV too high. Nine of the alloy channels weren't compared, SiGe among them. The channel's gap, which the barrier for electrons subtracts, is unchecked, as are the density, the permittivity and the bonds.", "properties": {}}, "caveats": ["The potential feels no long-range field, and it sets where the ions near the interface end up, and so the interface's dipole. Melting eight pairs again in r²SCAN moved their mean barriers by up to 0.7 eV, and the standard errors leave that out.", "A stack has a gap if r²SCAN gives it over 0.3 eV at its one k-point. The others are averaged in, and the mean is unsound if they are the majority.", "By our own rule, a cell is partly crystallised if its cations' strongest Bragg peak is over half a perfect crystal's. Glassy ones have 0.15 to 0.4 of it, and some lie between.", "The hybrid's gaps of these glasses can miss those of real films by about 2 eV either way. Silica's is 9.9 eV against a measured 8.9 (Afanas'ev and Stesmans, 2000)."], "against_photoemission": "This very pair wasn't compared. In the check's Y₂O₃ on Si, the insulator's conduction edge over the channel's valence edge is 0.13 eV below the median of 2 series of measurements (whose values span 0.4 eV), and the barrier for holes is 0.14 eV below the median of 2 series of measurements (whose values span 0.8 eV). This design may miss by another amount.", "this_stack": {"electron_barrier_ev": 1.74, "hole_barrier_ev": 3.172, "r2scan_gap_at_one_k_point_ev": 1.263}, "mean_of_all_stacks": {"electron_barrier_ev": 1.788, "hole_barrier_ev": 3.127, "percent_with_a_gap": 100.0}, "partly_crystallised": false, "strongest_bragg_peak_of_the_cations": 0.409, "mean_atom_of_the_channel_faces": {"bonds_to_insulator_anions": 2.062, "bonds_to_insulator_cations": 0.0, "bonds_along_the_face": 0.0, "share_with_under_four_bonds": 0.0}, "largest_force_left_ev_angstrom": 0.39, "quench_ps": 13.8, "structure_from_learned_potential": {"lattice_angstrom": [[10.88, 0.0, 0.0], [0.0, 10.88, 0.0], [0.0, 0.0, 29.954]], "sites_fractional": [["Si", 0.9787, 0.985, 0.4526], ["Si", 0.2711, 0.2659, 0.4536], ["Si", 0.0315, 0.5216, 0.4532], ["Si", 0.2213, 0.7457, 0.4513], ["Si", 0.5217, 0.0233, 0.4623], ["Si", 0.7372, 0.2266, 0.4581], ["Si", 0.4589, 0.489, 0.4535], ["Si", 0.7866, 0.7639, 0.4567], ["Si", 0.129, 0.3729, 0.4087], ["Si", 0.3843, 0.1247, 0.4106], ["Si", 0.1185, 0.8823, 0.4059], ["Si", 0.364, 0.631, 0.4067], ["Si", 0.6247, 0.3798, 0.4156], ["Si", 0.8683, 0.1241, 0.4079], ["Si", 0.6261, 0.8718, 0.4163], ["Si", 0.8851, 0.6263, 0.408], ["Si", 0.9988, 0.2495, 0.3642], ["Si", 0.2544, 0.0047, 0.364], ["Si", 0.0013, 0.7516, 0.3611], ["Si", 0.2472, 0.4996, 0.3617], ["Si", 0.5052, 0.2543, 0.365], ["Si", 0.7454, 0.9941, 0.3645], ["Si", 0.5024, 0.7527, 0.3657], ["Si", 0.7493, 0.5, 0.366], ["Si", 0.125, 0.125, 0.3178], ["Si", 0.375, 0.375, 0.3178], ["Si", 0.125, 0.625, 0.3178], ["Si", 0.375, 0.875, 0.3178], ["Si", 0.625, 0.125, 0.3178], ["Si", 0.875, 0.375, 0.3178], ["Si", 0.625, 0.625, 0.3178], ["Si", 0.875, 0.875, 0.3178], ["Si", 0.0, 0.0, 0.2724], ["Si", 0.25, 0.25, 0.2724], ["Si", 0.0, 0.5, 0.2724], ["Si", 0.25, 0.75, 0.2724], ["Si", 0.5, 0.0, 0.2724], ["Si", 0.75, 0.25, 0.2724], ["Si", 0.5, 0.5, 0.2724], ["Si", 0.75, 0.75, 0.2724], ["Si", 0.125, 0.375, 0.227], ["Si", 0.375, 0.125, 0.227], ["Si", 0.125, 0.875, 0.227], ["Si", 0.375, 0.625, 0.227], ["Si", 0.625, 0.375, 0.227], ["Si", 0.875, 0.125, 0.227], ["Si", 0.625, 0.875, 0.227], ["Si", 0.875, 0.625, 0.227], ["Si", 0.0, 0.25, 0.1816], ["Si", 0.25, 0.0, 0.1816], ["Si", 0.0, 0.75, 0.1816], ["Si", 0.25, 0.5, 0.1816], ["Si", 0.5, 0.25, 0.1816], ["Si", 0.75, 0.0, 0.1816], ["Si", 0.5, 0.75, 0.1816], ["Si", 0.75, 0.5, 0.1816], ["Si", 0.125, 0.125, 0.1362], ["Si", 0.375, 0.375, 0.1362], ["Si", 0.125, 0.625, 0.1362], ["Si", 0.375, 0.875, 0.1362], ["Si", 0.625, 0.125, 0.1362], ["Si", 0.875, 0.375, 0.1362], ["Si", 0.625, 0.625, 0.1362], ["Si", 0.875, 0.875, 0.1362], ["Si", 0.9996, 0.9978, 0.0883], ["Si", 0.2538, 0.2495, 0.0897], ["Si", 0.9998, 0.5024, 0.0912], ["Si", 0.2527, 0.75, 0.0904], ["Si", 0.4988, 0.0006, 0.0901], ["Si", 0.7574, 0.243, 0.0892], ["Si", 0.5053, 0.4931, 0.0915], ["Si", 0.7501, 0.7517, 0.0879], ["Si", 0.1226, 0.3741, 0.0471], ["Si", 0.3803, 0.1263, 0.042], ["Si", 0.1342, 0.879, 0.043], ["Si", 0.3791, 0.616, 0.0483], ["Si", 0.6335, 0.373, 0.0453], ["Si", 0.8814, 0.1221, 0.039], ["Si", 0.6183, 0.8768, 0.0431], ["Si", 0.8857, 0.6305, 0.0426], ["Si", 0.0122, 0.2572, 0.9952], ["Si", 0.2281, 0.0331, 0.9966], ["Si", 0.0421, 0.7287, 0.9973], ["Si", 0.2366, 0.5096, 0.0038], ["Si", 0.5325, 0.228, 0.9985], ["Si", 0.7317, 0.0119, 0.9954], ["Si", 0.4762, 0.7541, 0.001], ["Si", 0.7853, 0.4764, 0.0022], ["O", 0.037, 0.0305, 0.5003], ["O", 0.9438, 0.804, 0.5882], ["O", 0.7486, 0.5933, 0.7814], ["Y", 0.8949, 0.0112, 0.8729], ["O", 0.5767, 0.2349, 0.827], ["O", 0.5771, 0.472, 0.661], ["Zr", 0.7584, 0.1215, 0.6322], ["Y", 0.0275, 0.3095, 0.8126], ["O", 0.5566, 0.6907, 0.9604], ["Y", 0.3278, 0.674, 0.549], ["Zr", 0.7756, 0.4697, 0.6306], ["O", 0.6302, 0.1219, 0.979], ["Y", 0.6267, 0.8294, 0.9104], ["Y", 0.6282, 0.5998, 0.5437], ["O", 0.2897, 0.4527, 0.9565], ["O", 0.1006, 0.1396, 0.6831], ["O", 0.3923, 0.5479, 0.8843], ["Y", 0.2502, 0.8249, 0.9178], ["Zr", 0.1158, 0.8071, 0.6219], ["Y", 0.9141, 0.9658, 0.7385], ["O", 0.3058, 0.7905, 0.6147], ["O", 0.8039, 0.2952, 0.6591], ["O", 0.0918, 0.43, 0.6772], ["Y", 0.9341, 0.618, 0.7413], ["O", 0.9302, 0.1758, 0.7593], ["Y", 0.1973, 0.4584, 0.6201], ["O", 0.714, 0.9804, 0.5865], ["O", 0.0269, 0.7847, 0.9474], ["O", 0.0087, 0.7888, 0.6765], ["O", 0.3366, 0.2828, 0.6478], ["O", 0.616, 0.0804, 0.73], ["Zr", 0.4732, 0.174, 0.7012], ["O", 0.2511, 0.0134, 0.9417], ["Y", 0.9417, 0.6207, 0.5536], ["O", 0.1329, 0.6407, 0.5827], ["O", 0.395, 0.1222, 0.7729], ["O", 0.2123, 0.2857, 0.7717], ["O", 0.2996, 0.5588, 0.675], ["O", 0.8118, 0.9886, 0.8051], ["O", 0.0142, 0.5065, 0.8897], ["O", 0.2152, 0.2013, 0.4972], ["O", 0.5114, 0.6633, 0.7244], ["O", 0.4348, 0.3413, 0.7313], ["O", 0.63, 0.1259, 0.4728], ["O", 0.001, 0.4342, 0.7561], ["Zr", 0.1425, 0.7967, 0.803], ["Zr", 0.5614, 0.4825, 0.73], ["Y", 0.208, 0.0923, 0.7425], ["O", 0.0339, 0.2866, 0.9403], ["O", 0.1328, 0.1484, 0.9898], ["O", 0.8036, 0.8157, 0.8734], ["Zr", 0.7493, 0.7695, 0.8091], ["O", 0.5761, 0.8438, 0.8002], ["Y", 0.7301, 0.1791, 0.7821], ["O", 0.1882, 0.6733, 0.8658], ["O", 0.8919, 0.1525, 0.5864], ["O", 0.0754, 0.8819, 0.8639], ["O", 0.0409, 0.1504, 0.8596], ["O", 0.659, 0.4208, 0.5771], ["O", 0.2585, 0.8141, 0.4984], ["O", 0.3679, 0.3754, 0.4686], ["Y", 0.9078, 0.976, 0.5551], ["Y", 0.4406, 0.6775, 0.8293], ["O", 0.5094, 0.7402, 0.5699], ["O", 0.4864, 0.4751, 0.7998], ["Y", 0.2478, 0.0187, 0.5259], ["O", 0.6867, 0.3693, 0.7573], ["O", 0.4274, 0.8266, 0.8819], ["O", 0.9438, 0.736, 0.8043], ["O", 0.7429, 0.514, 0.9518], ["Y", 0.1852, 0.1828, 0.9058], ["O", 0.834, 0.9992, 0.6711], ["Zr", 0.6772, 0.4573, 0.8235], ["O", 0.8358, 0.3599, 0.8332], ["Zr", 0.6049, 0.1957, 0.8954], ["O", 0.5829, 0.8339, 0.6542], ["O", 0.9321, 0.4491, 0.5914], ["O", 0.8235, 0.2605, 0.4992], ["Zr", 0.2098, 0.5034, 0.895], ["O", 0.8774, 0.8812, 0.4742], ["O", 0.8804, 0.3632, 0.9903], ["Y", 0.9744, 0.7058, 0.8827], ["O", 0.7735, 0.813, 0.7352], ["O", 0.3857, 0.5136, 0.5895], ["O", 0.3523, 0.0673, 0.5863], ["O", 0.7667, 0.6395, 0.5963], ["O", 0.784, 0.1808, 0.8983], ["Y", 0.4438, 0.9858, 0.8321], ["O", 0.3597, 0.8213, 0.9787], ["Y", 0.5144, 0.9347, 0.5906], ["Zr", 0.2226, 0.143, 0.6287], ["O", 0.9874, 0.4739, 0.502], ["O", 0.2186, 0.359, 0.8554], ["O", 0.1447, 0.6188, 0.9832], ["O", 0.0986, 0.9376, 0.7622], ["O", 0.7736, 0.684, 0.5028], ["O", 0.1458, 0.6482, 0.7616], ["O", 0.7689, 0.9408, 0.9501], ["Y", 0.8065, 0.7842, 0.6495], ["O", 0.1189, 0.978, 0.5911], ["O", 0.32, 0.842, 0.8014], ["O", 0.5724, 0.1707, 0.6405], ["O", 0.5901, 0.0167, 0.8819], ["O", 0.6337, 0.6466, 0.8542], ["Y", 0.5815, 0.8647, 0.7257], ["O", 0.6425, 0.3939, 0.8876], ["O", 0.8187, 0.5873, 0.6804], ["O", 0.1281, 0.6338, 0.4689], ["O", 0.3617, 0.1629, 0.8614], ["O", 0.4568, 0.9838, 0.5089], ["O", 0.4736, 0.572, 0.4984], ["Y", 0.4935, 0.35, 0.608], ["Y", 0.9701, 0.2922, 0.7003], ["Y", 0.8631, 0.3728, 0.9113], ["O", 0.1438, 0.271, 0.5898], ["Y", 0.2111, 0.4771, 0.7314], ["O", 0.5002, 0.2872, 0.9489], ["Zr", 0.3802, 0.2831, 0.8092], ["Y", 0.4492, 0.6609, 0.6487], ["O", 0.3409, 0.0566, 0.6871], ["Y", 0.9781, 0.2966, 0.5445], ["Y", 0.5289, 0.4975, 0.9342]]}, "structure_after_r2scan": {"lattice_angstrom": [[10.88, 0.0, 0.0], [0.0, 10.88, 0.0], [0.0, 0.0, 29.954]], "sites_fractional": [["Si", 0.9829, 0.9836, 0.4528], ["Si", 0.2744, 0.2645, 0.4528], ["Si", 0.0332, 0.5213, 0.4547], ["Si", 0.2246, 0.7414, 0.4508], ["Si", 0.5274, 0.0235, 0.4597], ["Si", 0.7396, 0.227, 0.4573], ["Si", 0.4586, 0.4888, 0.4541], ["Si", 0.7898, 0.7658, 0.4566], ["Si", 0.1288, 0.3723, 0.4097], ["Si", 0.3858, 0.1235, 0.4096], ["Si", 0.1207, 0.8797, 0.4061], ["Si", 0.367, 0.6296, 0.4064], ["Si", 0.6266, 0.3818, 0.4163], ["Si", 0.872, 0.1241, 0.4083], ["Si", 0.6294, 0.8708, 0.4156], ["Si", 0.8872, 0.6257, 0.4091], ["Si", 0.9998, 0.2498, 0.364], ["Si", 0.2546, 0.0038, 0.3636], ["Si", 0.0013, 0.7507, 0.3612], ["Si", 0.2469, 0.4992, 0.362], ["Si", 0.5067, 0.2559, 0.3649], ["Si", 0.748, 0.995, 0.3643], ["Si", 0.5032, 0.7527, 0.3651], ["Si", 0.7503, 0.5007, 0.366], ["Si", 0.125, 0.125, 0.3178], ["Si", 0.375, 0.375, 0.3178], ["Si", 0.125, 0.625, 0.3178], ["Si", 0.375, 0.875, 0.3178], ["Si", 0.625, 0.125, 0.3178], ["Si", 0.875, 0.375, 0.3178], ["Si", 0.625, 0.625, 0.3178], ["Si", 0.875, 0.875, 0.3178], ["Si", 0.0, 0.0, 0.2724], ["Si", 0.25, 0.25, 0.2724], ["Si", 0.0, 0.5, 0.2724], ["Si", 0.25, 0.75, 0.2724], ["Si", 0.5, 0.0, 0.2724], ["Si", 0.75, 0.25, 0.2724], ["Si", 0.5, 0.5, 0.2724], ["Si", 0.75, 0.75, 0.2724], ["Si", 0.125, 0.375, 0.227], ["Si", 0.375, 0.125, 0.227], ["Si", 0.125, 0.875, 0.227], ["Si", 0.375, 0.625, 0.227], ["Si", 0.625, 0.375, 0.227], ["Si", 0.875, 0.125, 0.227], ["Si", 0.625, 0.875, 0.227], ["Si", 0.875, 0.625, 0.227], ["Si", 0.0, 0.25, 0.1816], ["Si", 0.25, 0.0, 0.1816], ["Si", 0.0, 0.75, 0.1816], ["Si", 0.25, 0.5, 0.1816], ["Si", 0.5, 0.25, 0.1816], ["Si", 0.75, 0.0, 0.1816], ["Si", 0.5, 0.75, 0.1816], ["Si", 0.75, 0.5, 0.1816], ["Si", 0.125, 0.125, 0.1362], ["Si", 0.375, 0.375, 0.1362], ["Si", 0.125, 0.625, 0.1362], ["Si", 0.375, 0.875, 0.1362], ["Si", 0.625, 0.125, 0.1362], ["Si", 0.875, 0.375, 0.1362], ["Si", 0.625, 0.625, 0.1362], ["Si", 0.875, 0.875, 0.1362], ["Si", 0.9975, 0.9997, 0.0883], ["Si", 0.2512, 0.2504, 0.0902], ["Si", 0.9977, 0.5037, 0.0914], ["Si", 0.2497, 0.753, 0.0906], ["Si", 0.497, 0.001, 0.0897], ["Si", 0.7562, 0.2432, 0.0898], ["Si", 0.503, 0.4952, 0.0924], ["Si", 0.7492, 0.7511, 0.0887], ["Si", 0.121, 0.3762, 0.0477], ["Si", 0.372, 0.1261, 0.042], ["Si", 0.1279, 0.8788, 0.0424], ["Si", 0.3772, 0.6186, 0.0496], ["Si", 0.6276, 0.3715, 0.0473], ["Si", 0.8791, 0.1244, 0.0389], ["Si", 0.6186, 0.8742, 0.0436], ["Si", 0.8792, 0.6283, 0.0425], ["Si", 0.0093, 0.2649, 0.995], ["Si", 0.2193, 0.0336, 0.996], ["Si", 0.0323, 0.7281, 0.9973], ["Si", 0.2335, 0.5155, 0.0059], ["Si", 0.5259, 0.2285, 0.0008], ["Si", 0.7262, 0.0129, 0.9967], ["Si", 0.4739, 0.7546, 0.0022], ["Si", 0.7761, 0.472, 0.0038], ["O", 0.045, 0.0238, 0.5008], ["O", 0.9386, 0.796, 0.5903], ["O", 0.795, 0.6032, 0.7972], ["Y", 0.8298, 0.0328, 0.8757], ["O", 0.5562, 0.253, 0.8225], ["O", 0.5667, 0.4497, 0.6571], ["Zr", 0.763, 0.1177, 0.6325], ["Y", 0.0035, 0.2985, 0.8112], ["O", 0.5463, 0.6899, 0.9594], ["Y", 0.31, 0.6656, 0.5503], ["Zr", 0.7526, 0.471, 0.6329], ["O", 0.6205, 0.1189, 0.9853], ["Y", 0.6116, 0.8326, 0.9109], ["Y", 0.6205, 0.6161, 0.5426], ["O", 0.2885, 0.4598, 0.959], ["O", 0.1039, 0.1741, 0.6791], ["O", 0.3767, 0.5145, 0.8814], ["Y", 0.2404, 0.8153, 0.9212], ["Zr", 0.1032, 0.7945, 0.6262], ["Y", 0.8952, 0.9734, 0.7454], ["O", 0.2865, 0.7609, 0.6247], ["O", 0.7921, 0.2925, 0.6604], ["O", 0.0872, 0.4655, 0.681], ["Y", 0.9306, 0.6311, 0.7406], ["O", 0.9025, 0.1914, 0.7545], ["Y", 0.2087, 0.4452, 0.6276], ["O", 0.7261, 0.9662, 0.5881], ["O", 0.012, 0.7785, 0.9465], ["O", 0.9982, 0.7774, 0.6801], ["O", 0.3437, 0.2726, 0.639], ["O", 0.6026, 0.0831, 0.719], ["Zr", 0.4681, 0.1714, 0.6829], ["O", 0.2411, 0.0078, 0.9418], ["Y", 0.9306, 0.6129, 0.5572], ["O", 0.1223, 0.628, 0.5848], ["O", 0.3584, 0.1093, 0.786], ["O", 0.1933, 0.2898, 0.7719], ["O", 0.3342, 0.5171, 0.6871], ["O", 0.7751, 0.0218, 0.8039], ["O", 0.9953, 0.5174, 0.8907], ["O", 0.224, 0.2, 0.4975], ["O", 0.5115, 0.6646, 0.7196], ["O", 0.4321, 0.2923, 0.7299], ["O", 0.6315, 0.1277, 0.4723], ["O", 0.9914, 0.4405, 0.7588], ["Zr", 0.1313, 0.8256, 0.799], ["Zr", 0.4991, 0.4762, 0.7247], ["Y", 0.2109, 0.1109, 0.7373], ["O", 0.0389, 0.3065, 0.9407], ["O", 0.1194, 0.1459, 0.9863], ["O", 0.7863, 0.8174, 0.8711], ["Zr", 0.7314, 0.7773, 0.8068], ["O", 0.5641, 0.8596, 0.7979], ["Y", 0.6952, 0.1952, 0.7719], ["O", 0.1885, 0.6581, 0.8713], ["O", 0.8955, 0.1479, 0.5877], ["O", 0.0972, 0.8756, 0.8635], ["O", 0.9997, 0.1464, 0.8637], ["O", 0.651, 0.4338, 0.5717], ["O", 0.264, 0.8096, 0.498], ["O", 0.3717, 0.372, 0.469], ["Y", 0.9159, 0.9697, 0.5565], ["Y", 0.3996, 0.6624, 0.8316], ["O", 0.4887, 0.7455, 0.5708], ["O", 0.3953, 0.4794, 0.7864], ["Y", 0.2585, 0.0144, 0.5196], ["O", 0.6505, 0.4077, 0.7588], ["O", 0.4159, 0.8198, 0.8837], ["O", 0.9317, 0.7993, 0.7942], ["O", 0.7257, 0.5056, 0.954], ["Y", 0.1587, 0.1704, 0.9054], ["O", 0.8339, 0.9967, 0.6734], ["Zr", 0.6776, 0.4704, 0.8219], ["O", 0.8216, 0.3617, 0.8343], ["Zr", 0.5709, 0.2118, 0.8914], ["O", 0.5738, 0.8381, 0.6519], ["O", 0.9099, 0.4424, 0.5932], ["O", 0.8227, 0.2573, 0.4999], ["Zr", 0.1886, 0.4879, 0.8984], ["O", 0.8793, 0.8829, 0.4744], ["O", 0.876, 0.3633, 0.9905], ["Y", 0.9712, 0.7151, 0.8794], ["O", 0.7506, 0.815, 0.7343], ["O", 0.3777, 0.5129, 0.5913], ["O", 0.3443, 0.0528, 0.583], ["O", 0.7471, 0.6441, 0.5994], ["O", 0.7523, 0.1987, 0.9039], ["Y", 0.4304, 0.9778, 0.8349], ["O", 0.3594, 0.8281, 0.9809], ["Y", 0.523, 0.943, 0.5866], ["Zr", 0.2085, 0.1327, 0.6237], ["O", 0.9858, 0.4757, 0.5037], ["O", 0.1894, 0.3415, 0.8574], ["O", 0.1417, 0.6241, 0.9845], ["O", 0.0931, 0.9694, 0.7596], ["O", 0.773, 0.6908, 0.5039], ["O", 0.1289, 0.6599, 0.7669], ["O", 0.7566, 0.9485, 0.9487], ["Y", 0.7931, 0.7894, 0.6511], ["O", 0.1107, 0.9715, 0.5975], ["O", 0.3133, 0.8348, 0.7997], ["O", 0.5742, 0.1598, 0.6238], ["O", 0.5894, 0.023, 0.8803], ["O", 0.6023, 0.6455, 0.8434], ["Y", 0.559, 0.8689, 0.7245], ["O", 0.622, 0.4042, 0.8847], ["O", 0.8122, 0.5827, 0.6813], ["O", 0.135, 0.6291, 0.4707], ["O", 0.3703, 0.1772, 0.8713], ["O", 0.466, 0.9835, 0.5072], ["O", 0.464, 0.5688, 0.5004], ["Y", 0.4909, 0.3453, 0.5938], ["Y", 0.9646, 0.3141, 0.6988], ["Y", 0.8493, 0.3776, 0.9123], ["O", 0.1397, 0.275, 0.5896], ["Y", 0.1978, 0.4865, 0.7425], ["O", 0.4945, 0.2891, 0.9514], ["Zr", 0.3585, 0.2803, 0.812], ["Y", 0.4502, 0.6618, 0.6464], ["O", 0.3335, 0.0506, 0.6819], ["Y", 0.9699, 0.2999, 0.5463], ["Y", 0.5099, 0.4949, 0.9352]]}, "definitions": "The barrier for holes is the channel's valence edge less the insulator's, and that for electrons is the insulator's conduction edge less the channel's. By our own rule, the glass's valence edge passes over one filled level for every 20 anions, which in oxides usually puts it 0.2 to 0.7 eV under the highest, and with nitrogen can put it further. Its conduction edge passes over up to as many empty levels that are spread over fewer than ten atoms.", "run_times": ["r²SCAN and HSE06 on the channel's crystal in our DFT code (8 atoms): 26 s on 16 vCPUs (Intel Xeon).", "melt, quench and vibrations of the glass with PET-MAD, 6 runs (98 atoms): 1,967 to 2,085 s each on 4 vCPUs (AMD EPYC).", "r²SCAN relaxation of the glass in our DFT code, 6 runs (98 atoms): 103 to 769 s each on 16 vCPUs (AMD EPYC, Intel Xeon).", "levels of the glass in our DFT code, once with HSE06 and twice with dielectric-dependent PBE0, 6 runs (98 atoms): 238 to 758 s each on 16 vCPUs (AMD EPYC, Intel Xeon).", "melt and quench of the insulator on the channel with PET-MAD, 10 runs (210 atoms): 757 to 1,905 s each on 16 vCPUs (AMD EPYC, Intel Xeon).", "r²SCAN relaxation of the stack in our DFT code, 10 runs (210 atoms): 91 to 333 s each on 16 vCPUs (AMD EPYC, Intel Xeon)."]}